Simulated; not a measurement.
{"capacitor": "A film of wurtzite Al₀.₆₇Sc₀.₃₃N (0001), 8 cation planes thick, at the polar bulk's lattice, between Co(0001) electrodes", "model": "It's a periodic stack at 0 K, which starts as one domain with abrupt, coherent interfaces, though the search may move their outermost anions. One slab of the electrode joins the film's top to the next image's bottom, which shorts the capacitor. The cell's area is 82.9 Å², each plane has 9 of the film's cations, and the electrodes are strained onto it. The alloy is one ordered arrangement, with the same composition in every layer, and its rarer cations in zigzag chains of neighbours across the film, so its gap can differ from a random alloy's. Unless a change is named, the film starts stoichiometric, in whole bilayers. Polarisation is counted from the flat, layered form's, so it points to the metal-polar face.", "method": "Plane-wave PAW DFT in VASP 6.6.1 at 520 eV, with 2 irreducible k-points, Gaussian smearing of 0.15 eV and collinear spin. For each face the learned potential PET-MAD proposed structures, from a basin-hopping search of the registry and the outermost atoms' places, at one orientation of the electrode. Where it found several low ones, they were ranked by three DFT steps each, in a film of 6 cation planes whose middle was held as in the bulk. The whole stack's atoms and its third cell vector were then relaxed in r²SCAN+rVV10, with PET-MAD proposing the steps. Every other method is a single point on that structure. A barrier is the distance from the Fermi level to the film's band edge, extrapolated to its outermost cations along the straight line of the electrostatic potential at its middle's atoms, whose slope is the field. In a polar (001) fluorite that line is fitted with a tail from each face, which falls to 31% a plane, so its field is the one that the middle would have without the faces' distortions. r²SCAN+rVV10's edges are those of a crystal that repeats the film's middle, on a Γ-centred mesh and without spin–orbit coupling. Each other method's edges are those, moved by its difference from r²SCAN+rVV10 in the bulk. r²SCAN+rVV10, PBEsol, LDA and RPBE, whose gaps are too small, are each self-consistent in the whole stack. The values with HSE06's edges keep r²SCAN+rVV10's potential and Fermi level in the stack. The polarisation is the Berry phase of the crystal that repeats the middle, and the displacement field adds the electrons' response to the film's field, by PBEsol's optical permittivity. A layer's offset is null where it lacks a fifth or more of the bulk's anions. A contact is a pair within 1.2 times the sum of its covalent radii, and isn't a bond where anions lie between two metals.", "known_errors": "These ideal interfaces miss our marks against measured ones, which are rough, oxidised and full of defects. Our 52 barriers with HSE06's edges are a mean of 0.6 eV (28%) off, counting three that we couldn't calculate as wholly wrong, and their changes between electrodes 0.47 eV (94%), with 71% of signs right. In GaN the Fermi level always came out too near the valence band, by up to 1.2 eV. In our own tests, HSE06 in the whole stack differed from its edges alone by a mean of 0.15 eV, and by up to 0.7 (25%). An electrode twice as thick moved two stacks' barriers by up to 0.07 eV (3%), and Quantum ESPRESSO matched VASP's PBEsol barriers to a mean of 0.01 eV (under 1%). The barriers' changes on switching also miss our mark. Eight are a mean of 0.7 eV (130%) from measured ones, which is worse than guessing no change. SrRuO₃'s screening length on BaTiO₃ is 2.1 and 3.4 times two measured ones. An electrode twice as thick moved two stacks' changes by 0.05 eV (14 and 10%). Faces of nearly the same energy can have very different barriers, and the search can miss a lower one. Between HfO₂, Hf₀.₅Zr₀.₅O₂ and ZrO₂ on one electrode, beyond the usual shift between those films, 30% of the barriers differed by over 0.25 eV (14% of their mean), and the worst by 2.5 eV, which can reverse the change on switching. So such a difference may come from the face that was found, and not from the film or electrode.", "numerical_checks": "The relaxation took 9 DFT points, and left a largest force of 0.015 eV/Å. A finer k-mesh moves PBEsol's barriers by up to 0.022 eV (0.8% of its gap), and the voltage across the film from 0.078 to 0.092 V (by 18%).", "doubts": ["Some of these results are doubtful; see the notes after them."], "the_film's_bulk": {"lattice": "stress-free", "atoms_in_its_cell": 12, "that_cell's_r²SCAN+rVV10_edges_A": [5.636, 5.657, 4.96], "angles_deg": [90.0, 90.0, 119.9], "gaps_eV": {"r²SCAN+rVV10": 3.28, "PBEsol": 2.8, "LDA": 2.75, "RPBE": 2.94, "TASK": 3.93, "HSE06": 4.2}, "the_polar_phase's_r²SCAN+rVV10_polarisation_across_the_film_uC_per_cm2": 106.3, "its_PBEsol_optical_permittivity": 5.7}, "the_electrodes": {"crystal": "hcp Co", "face": "Co(0001)", "r²SCAN+rVV10_bulk_a_b_c_A": [2.466, 2.466, 4.002], "principal_strains_to_fit_the_film_percent": [-0.5, -1.0], "atomic_planes": 6, "atoms_in_its_first_plane": {"Co": 16}}, "on_switching": {"about": "The downward state is the upward one inverted. Each polarity has its own lowest interfaces, so these include any change in their bonding or registry, which a real electrode may not follow. The effective screening length is ε₀ times the barrier's change over the displacement field's, and is negative where that bonding outweighs the imperfect screening.", "either_electrode": {"electron_barrier_with_the_polarisation_pointing_away_less_towards_it_eV": {"r²SCAN+rVV10": -0.12, "PBEsol": -0.08, "LDA": -0.05, "RPBE": -0.09, "the_methods_agree_in_sign": "yes", "PBEsol_on_a_finer_k-mesh": -0.09}, "r²SCAN+rVV10_effective_screening_length_A": -0.005}}, "polarised_upwards": {"outcome": "It stays polar, with 101% of the bulk's polarisation across its middle.", "between_the_outermost_cation_planes_A": 17.41, "barriers_at_the_bottom_and_top_eV": {"HSE06's edges on r²SCAN+rVV10's line-up": {"for_electrons": [1.78, 1.9], "for_holes": [2.44, 2.32]}, "r²SCAN+rVV10": {"for_electrons": [1.44, 1.56], "for_holes": [1.87, 1.75]}, "PBEsol": {"for_electrons": [1.19, 1.27], "for_holes": [1.63, 1.55]}, "LDA": {"for_electrons": [1.18, 1.23], "for_holes": [1.6, 1.54]}, "RPBE": {"for_electrons": [1.27, 1.36], "for_holes": [1.69, 1.61]}, "PBEsol_on_a_finer_k-mesh": {"for_electrons": [1.2, 1.29], "for_holes": [1.62, 1.53]}}, "upward_field_in_the_film_MV_per_cm": {"r²SCAN+rVV10": 0.7, "PBEsol": 0.4, "LDA": 0.3, "RPBE": 0.5}, "r²SCAN+rVV10_in_the_middle": {"upward_polarisation_of_its_structure_at_no_field_uC_per_cm2": 107.3, "upward_displacement_field_uC_per_cm2": 107.6, "strain_across_the_film_percent": 0.3}, "r²SCAN+rVV10_cation_planes_from_the_bottom": {"height_A": [0.0, 2.48, 4.96, 7.44, 9.93, 12.42, 14.89, 17.41], "cations'_offset_above_their_layer's_anions_A": [0.51, 0.5, 0.51, 0.51, 0.51, 0.51, 0.5, 0.55], "that_offset_in_the_bulk_A": [0.5, 0.5, 0.5, 0.5, 0.5, 0.5, 0.5, 0.5], "states_at_the_Fermi_level_per_eV_and_cation": [0.022, 0.0034, 0.0004, 9e-05, 0.00021, 0.0009, 0.0072, 0.027], "cations'_mean_Bader_charge_e": [2.21, 2.23, 2.23, 2.23, 2.23, 2.23, 2.23, 2.13]}, "r²SCAN+rVV10_interfaces": {"bottom": {"outermost_cations_to_the_electrode's_first_plane_A": 2.43, "that_plane's_buckling_A": 0.31, "outermost_non-metals'_heights_beyond_those_cations_A": {"N": [0.17, 0.18, 0.36, 0.41, 0.57, 0.6, 0.73, 0.73, 0.84]}, "contacts_from_the_film_to_the_electrode": [{"pair": "N–Co", "per_nm2": 18.1, "shortest_and_mean_A": [1.94, 2.15]}, {"pair": "Al–Co", "per_nm2": 15.7, "shortest_and_mean_A": [2.6, 2.78]}, {"pair": "Sc–Co", "per_nm2": 15.7, "shortest_and_mean_A": [2.61, 3.01]}], "Bader_charge_of_the_electrode's_nearer_half_e_per_nm2": 2.63, "outermost_non-metals'_mean_Bader_charges_e": {"N": -1.98}, "mean_moment_in_the_electrode's_first_plane_muB": 1.86, "search": "PET-MAD relaxed 192 structures, and DFT tried 4. In J/m² over the chosen one they had 0.00, 0.45, 0.31, 0.76 in r²SCAN+rVV10, roughly, and 0.00, 0.27, 0.29, 0.44 on PET-MAD."}, "top": {"outermost_cations_to_the_electrode's_first_plane_A": 2.46, "that_plane's_buckling_A": 0.33, "outermost_non-metals'_heights_beyond_those_cations_A": {"N": [-0.58, -0.58, -0.56, -0.56, -0.55, -0.55, -0.54, -0.54, -0.5]}, "contacts_from_the_film_to_the_electrode": [{"pair": "Al–Co", "per_nm2": 12.1, "shortest_and_mean_A": [2.57, 2.7]}, {"pair": "Sc–Co", "per_nm2": 14.5, "shortest_and_mean_A": [2.6, 3.09]}], "Bader_charge_of_the_electrode's_nearer_half_e_per_nm2": -4.17, "outermost_non-metals'_mean_Bader_charges_e": {"N": -2.21}, "mean_moment_in_the_electrode's_first_plane_muB": 1.8, "search": "PET-MAD relaxed 192 structures, and DFT tried 4. In J/m² over the chosen one they had 0.00, 0.05, 0.07, 0.20 in r²SCAN+rVV10, roughly, and 0.00, 0.07, 0.13, 0.15 on PET-MAD."}}, "r²SCAN+rVV10_structure": {"formula": "Al48N72Sc24Co96", "cell_A": [[0.0, 9.81, 0.0], [-8.455, 4.905, 0.0], [1.301, -3.121, 32.357]], "only_these_atoms_are_printed": "those from 0.7 Å inside the outermost cations' planes to 3.7 Å outside", "atoms_x_y_z_A": "Co -6.10 6.79 -2.60; Co -8.09 7.98 -2.60; Co -8.21 5.59 -2.59; Co -6.05 9.13 -2.56; Co -3.96 5.56 -2.49; Co -3.97 7.93 -2.48; Co -1.78 9.18 -2.45; Co -1.71 4.31 -2.43; Co -1.76 1.86 -2.43; Co -5.99 11.64 -2.42; Co -8.13 12.89 -2.34; Co -1.83 6.75 -2.34; Co -8.10 10.39 -2.33; Co -6.12 4.43 -2.30; Co -3.90 10.33 -2.30; Co -3.90 3.12 -2.30; N -6.71 7.97 -0.84; N -3.84 6.70 -0.73; N -1.10 7.99 -0.73; N -6.79 11.61 -0.60; N -1.02 1.66 -0.57; N -0.84 4.86 -0.41; N -3.85 3.09 -0.36; N -6.41 4.86 -0.18; N -3.70 9.81 -0.17; Sc -5.77 9.81 -0.06; Al -5.63 6.55 -0.05; Al -0.03 3.17 -0.04; Sc -0.04 9.71 -0.02; Sc -2.93 4.89 -0.01; Al -2.86 8.14 0.00; Al -0.09 6.55 0.03; Al -5.65 12.99 0.07; Al -2.81 11.44 0.08; N -8.39 7.98 16.83; N -8.39 11.57 16.83; N -2.77 1.75 16.85; N -5.59 6.63 16.85; N -2.77 7.99 16.85; N -5.58 12.92 16.86; N -0.20 9.78 16.87; N -2.99 4.87 16.87; N -5.82 9.78 16.90; Sc -0.93 4.87 17.25; Al -3.78 6.50 17.41; Al -3.78 3.24 17.42; Al -0.97 1.61 17.42; Al -0.97 8.13 17.42; Sc -3.76 9.78 17.42; Sc -6.62 4.87 17.44; Al -6.60 8.13 17.44; Al -6.60 11.43 17.44; Co -2.65 4.89 19.71; Co -2.62 7.38 19.77; Co -2.62 2.41 19.79; Co -0.49 6.15 19.81; Co -0.49 3.64 19.82; Co -6.84 9.80 19.82; Co -4.77 6.13 19.85; Co -4.77 3.66 19.86; Co -6.85 12.27 19.90; Co -4.75 11.04 19.91; Co -4.76 8.56 19.91; Co -0.49 8.60 19.91; Co -0.49 1.19 19.91; Co -6.85 7.33 19.91; Co -2.61 9.80 19.95; Co -6.85 4.90 20.04"}}, "notes_on_the_results": {"doubts": ["In this stack, the bottom electrode's plane 1, counted from the film, slid over the next by 1.4 Å, out of its crystal's stacking.", "In this stack, the top electrode's plane 1, counted from the film, slid over the next by 1.4 Å, out of its crystal's stacking."]}, "run_times": ["r²SCAN+rVV10 relaxation of the film's bulk crystal in VASP (12 atoms): 1,844 s on 32 vCPUs (AMD EPYC).", "r²SCAN+rVV10, PBEsol, LDA, RPBE, TASK band edges of the film's bulk crystal in VASP (12 atoms): 82 s on 32 vCPUs (Intel Xeon).", "HSE06 band edges of the film's bulk crystal in VASP (12 atoms): 927 s on 32 vCPUs (AMD EPYC).", "r²SCAN+rVV10 Berry phases and PBEsol optical permittivity of the film's bulk crystal in VASP (12 atoms): 672 s on 32 vCPUs (AMD EPYC).", "r²SCAN+rVV10 relaxation of an electrode's bulk crystal in VASP (2 atoms): 324 s on 16 vCPUs (AMD EPYC).", "search for an interface's structure with the learned potential PET-MAD, 2 runs (168 atoms): 779 to 1,245 s each on 32 vCPUs (AMD EPYC).", "first relaxation of a capacitor with the learned potential PET-MAD, 8 runs (204 to 240 atoms): 19 to 34 s each on 8 vCPUs (AMD EPYC, Intel Xeon).", "r²SCAN+rVV10 relaxation of a capacitor in VASP, with steps from PET-MAD, 9 runs (204 to 240 atoms): 8,301 to 33,756 s each on 32 vCPUs (AMD EPYC, Intel Xeon).", "r²SCAN+rVV10 single point of a capacitor in VASP, with Bader charges by critic2 (240 atoms): 14,503 s on 32 vCPUs (AMD EPYC).", "PBEsol, LDA, RPBE single points of a capacitor in VASP (240 atoms): 10,540 s on 32 vCPUs (Intel Xeon).", "PBEsol single point of a capacitor in VASP (240 atoms): 10,722 s on 32 vCPUs (AMD EPYC).", "single points of a capacitor in VASP, with no result: 10,856 s on 32 vCPUs (AMD EPYC).", "r²SCAN+rVV10 band edges and Berry phase of a crystal that repeats the film's middle in VASP (12 atoms): 86 s on 32 vCPUs (Intel Xeon)."]}